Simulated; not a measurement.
{"formula": "ErVO3", "space_group": "Pnma", "property": "infrared spectrum", "method": {"name": "r²SCAN+U (U = 1 eV on V), from the harmonic vibrations at Γ and the Born charges, with those charges from Berry phases, and with the electronic permittivity in HSE06", "program": "our DFT code", "known_error": "In our tests of r²SCAN on 200 measured infrared and Raman lines of 41 crystals, half of the frequencies were within 1.6% and nine in ten within 7%, soft ones worst, but no intensity was compared with a measurement; none of those tests used our PAW files with 4f in the core or was on a magnet."}, "notes": ["In our tests HSE06's electronic permittivity was 5% below the measured one in MnO, and 7 to 25% below PBEsol+U's in four oxides.", "By symmetry, the optical modes are 7Ag + 5B1g + 7B2g + 5B3g, seen in Raman spectra alone; 9B1u + 7B2u + 9B3u, seen in infrared spectra alone; and 8Au, seen in neither.", "Only a few kinds of bond are examined in naming a mode's motion, so it may also stretch others.", "The lines are at their harmonic, transverse frequencies. Stability away from Γ wasn't calculated. Intensities are areas, averaged over directions and for a mole of the formula as it's written. A relative one has the largest as 100, and is null where symmetry forbids the line. Brackets give the direction of the field that is absorbed. Only the main shares of the kinetic energy are given.", "The remaining notes are on the crystal's structure and ground state.", "Er is calculated as trivalent, with its 4f electrons held in the core, so their moment and levels are left out. Its PAW file is pslibrary's, regenerated with an added f projector that was set by agreement with VASP.", "In our tests on oxides, the gap in r²SCAN with a U missed measured ones by 0.5 eV on average, and was about as often too wide as too narrow.", "r²SCAN+U can choose the wrong magnetic order, or give one to a crystal that really has none."], "caution": "Some of these results are doubtful; see the notes after them.", "values": {"infrared_active_lines": 25, "strongest_line_cm-1": 382, "its_intensity_km_per_mol": 666, "total_intensity_km_per_mol": 4836, "highest_polar_longitudinal_frequency_cm-1": 745, "lines": [{"frequency_cm-1": 75, "symmetry": "Au", "relative_intensity": null, "raman_active": false, "kinetic_energy": "Er 82%"}, {"frequency_cm-1": 104, "symmetry": "B2g", "relative_intensity": null, "raman_active": true, "kinetic_energy": "Er 97%"}, {"frequency_cm-1": 112, "symmetry": "Ag", "relative_intensity": null, "raman_active": true, "kinetic_energy": "Er 98%"}, {"frequency_cm-1": 113, "symmetry": "B3u (∥ a)", "relative_intensity": 0, "raman_active": false, "kinetic_energy": "Er 88%"}, {"frequency_cm-1": 118, "symmetry": "B3g", "relative_intensity": null, "raman_active": true, "kinetic_energy": "Er 96%"}, {"frequency_cm-1": 128, "symmetry": "B1g", "relative_intensity": null, "raman_active": true, "kinetic_energy": "Er 82%, O 18%"}, {"frequency_cm-1": 130, "symmetry": "B1u (∥ c)", "relative_intensity": 1, "raman_active": false, "kinetic_energy": "Er 88%"}, {"frequency_cm-1": 136, "symmetry": "Ag", "relative_intensity": null, "raman_active": true, "kinetic_energy": "Er 93%"}, {"frequency_cm-1": 161, "symmetry": "B2u (∥ b)", "relative_intensity": 31, "raman_active": false, "kinetic_energy": "O 47%, Er 28%, V 25%"}, {"frequency_cm-1": 163, "symmetry": "B2g", "relative_intensity": null, "raman_active": true, "kinetic_energy": "Er 99%"}, {"frequency_cm-1": 175, "symmetry": "Au", "relative_intensity": null, "raman_active": false, "kinetic_energy": "V 45%, O 39%, Er 16%"}, {"frequency_cm-1": 181, "symmetry": "B1u (∥ c)", "relative_intensity": 31, "raman_active": false, "kinetic_energy": "Er 34%, O 33%, V 32%"}, {"frequency_cm-1": 198, "symmetry": "B2u (∥ b)", "relative_intensity": 0, "raman_active": false, "kinetic_energy": "V 76%, O 18%"}, {"frequency_cm-1": 213, "symmetry": "B3u (∥ a)", "relative_intensity": 27, "raman_active": false, "kinetic_energy": "V 38%, Er 36%, O 25%"}, {"frequency_cm-1": 231, "symmetry": "Au", "relative_intensity": null, "raman_active": false, "kinetic_energy": "V 85%"}, {"frequency_cm-1": 255, "symmetry": "B1g", "relative_intensity": null, "raman_active": true, "kinetic_energy": "O 87%"}, {"frequency_cm-1": 274, "symmetry": "Ag", "relative_intensity": null, "raman_active": true, "kinetic_energy": "O 93%"}, {"frequency_cm-1": 276, "symmetry": "B3u (∥ a)", "relative_intensity": 22, "raman_active": false, "kinetic_energy": "V 61%, O 38%"}, {"frequency_cm-1": 284, "symmetry": "Au", "relative_intensity": null, "raman_active": false, "kinetic_energy": "O 71%, V 29%"}, {"frequency_cm-1": 303, "symmetry": "B3g", "relative_intensity": null, "raman_active": true, "kinetic_energy": "O 96%"}, {"frequency_cm-1": 303, "symmetry": "B3u (∥ a)", "relative_intensity": 5, "raman_active": false, "kinetic_energy": "O 76%, V 20%"}, {"frequency_cm-1": 318, "symmetry": "B2u (∥ b)", "relative_intensity": 64, "raman_active": false, "kinetic_energy": "V 66%, O 34%"}, {"frequency_cm-1": 327, "symmetry": "B2g", "relative_intensity": null, "raman_active": true, "kinetic_energy": "O 99%"}, {"frequency_cm-1": 329, "symmetry": "B1u (∥ c)", "relative_intensity": 8, "raman_active": false, "kinetic_energy": "V 48%, O 48%"}, {"frequency_cm-1": 334, "symmetry": "B1u (∥ c)", "relative_intensity": 2, "raman_active": false, "kinetic_energy": "O 49%, V 49%"}, {"frequency_cm-1": 345, "symmetry": "B1u (∥ c)", "relative_intensity": 19, "raman_active": false, "kinetic_energy": "O 55%, V 42%"}, {"frequency_cm-1": 348, "symmetry": "Ag", "relative_intensity": null, "raman_active": true, "kinetic_energy": "O 100%"}, {"frequency_cm-1": 361, "symmetry": "Au", "relative_intensity": null, "raman_active": false, "kinetic_energy": "V 73%, O 27%"}, {"frequency_cm-1": 361, "symmetry": "B2u (∥ b)", "relative_intensity": 0, "raman_active": false, "kinetic_energy": "V 73%, O 25%"}, {"frequency_cm-1": 361, "symmetry": "B1g", "relative_intensity": null, "raman_active": true, "kinetic_energy": "O 97%"}, {"frequency_cm-1": 368, "symmetry": "B3u (∥ a)", "relative_intensity": 4, "raman_active": false, "kinetic_energy": "V 55%, O 38%"}, {"frequency_cm-1": 372, "symmetry": "B2g", "relative_intensity": null, "raman_active": true, "kinetic_energy": "O 98%"}, {"frequency_cm-1": 382, "symmetry": "B3u (∥ a)", "relative_intensity": 100, "raman_active": false, "kinetic_energy": "O 52%, V 48%"}, {"frequency_cm-1": 396, "symmetry": "Au", "relative_intensity": null, "raman_active": false, "kinetic_energy": "O 58%, V 40%", "motion": "stretches V–O"}, {"frequency_cm-1": 405, "symmetry": "B2u (∥ b)", "relative_intensity": 93, "raman_active": false, "kinetic_energy": "O 76%, V 23%", "motion": "stretches V–O"}, {"frequency_cm-1": 413, "symmetry": "B1u (∥ c)", "relative_intensity": 42, "raman_active": false, "kinetic_energy": "V 67%, O 28%", "motion": "stretches V–O"}, {"frequency_cm-1": 434, "symmetry": "Ag", "relative_intensity": null, "raman_active": true, "kinetic_energy": "O 99%"}, {"frequency_cm-1": 451, "symmetry": "B1u (∥ c)", "relative_intensity": 64, "raman_active": false, "kinetic_energy": "O 75%, V 25%", "motion": "stretches V–O"}, {"frequency_cm-1": 456, "symmetry": "B3g", "relative_intensity": null, "raman_active": true, "kinetic_energy": "O 100%"}, {"frequency_cm-1": 458, "symmetry": "Ag", "relative_intensity": null, "raman_active": true, "kinetic_energy": "O 99%"}, {"frequency_cm-1": 482, "symmetry": "B3u (∥ a)", "relative_intensity": 42, "raman_active": false, "kinetic_energy": "O 81%, V 19%", "motion": "stretches V–O"}, {"frequency_cm-1": 492, "symmetry": "B2g", "relative_intensity": null, "raman_active": true, "kinetic_energy": "O 99%"}, {"frequency_cm-1": 494, "symmetry": "B3g", "relative_intensity": null, "raman_active": true, "kinetic_energy": "O 100%", "motion": "stretches V–O"}, {"frequency_cm-1": 507, "symmetry": "Au", "relative_intensity": null, "raman_active": false, "kinetic_energy": "O 85%", "motion": "stretches V–O"}, {"frequency_cm-1": 514, "symmetry": "B2u (∥ b)", "relative_intensity": 0, "raman_active": false, "kinetic_energy": "O 87%", "motion": "stretches V–O"}, {"frequency_cm-1": 518, "symmetry": "B1u (∥ c)", "relative_intensity": 1, "raman_active": false, "kinetic_energy": "O 96%"}, {"frequency_cm-1": 521, "symmetry": "B1g", "relative_intensity": null, "raman_active": true, "kinetic_energy": "O 100%", "motion": "stretches V–O"}, {"frequency_cm-1": 531, "symmetry": "B2g", "relative_intensity": null, "raman_active": true, "kinetic_energy": "O 100%"}, {"frequency_cm-1": 536, "symmetry": "B3u (∥ a)", "relative_intensity": 32, "raman_active": false, "kinetic_energy": "O 89%", "motion": "stretches V–O"}, {"frequency_cm-1": 539, "symmetry": "Au", "relative_intensity": null, "raman_active": false, "kinetic_energy": "O 94%", "motion": "stretches V–O"}, {"frequency_cm-1": 541, "symmetry": "B2u (∥ b)", "relative_intensity": 56, "raman_active": false, "kinetic_energy": "O 94%", "motion": "stretches V–O"}, {"frequency_cm-1": 544, "symmetry": "Ag", "relative_intensity": null, "raman_active": true, "kinetic_energy": "O 100%", "motion": "stretches V–O"}, {"frequency_cm-1": 560, "symmetry": "B1u (∥ c)", "relative_intensity": 40, "raman_active": false, "kinetic_energy": "O 95%", "motion": "stretches V–O"}, {"frequency_cm-1": 565, "symmetry": "B3u (∥ a)", "relative_intensity": 42, "raman_active": false, "kinetic_energy": "O 81%, V 18%", "motion": "stretches V–O"}, {"frequency_cm-1": 667, "symmetry": "B1g", "relative_intensity": null, "raman_active": true, "kinetic_energy": "O 98%", "motion": "stretches V–O"}, {"frequency_cm-1": 674, "symmetry": "B2g", "relative_intensity": null, "raman_active": true, "kinetic_energy": "O 100%", "motion": "stretches V–O"}, {"frequency_cm-1": 701, "symmetry": "B3g", "relative_intensity": null, "raman_active": true, "kinetic_energy": "O 100%", "motion": "stretches V–O"}]}, "structure": {"cell": {"a": 5.583, "b": 7.504, "c": 5.245}, "sites": [["Er", "4c", 0.0734, 0.25, 0.4752], ["V", "4a", 0, 0, 0], ["O", "4c", 0.4578, 0.25, 0.6205], ["O", "8d", 0.2, 0.5607, 0.6835]], "relaxed_in": "r²SCAN+U (U = 1 eV on V)", "starting_structure": "a calculated one from the Materials Project"}, "ground_state": {"method": "r²SCAN+U", "program": "our DFT code", "energy_above_hull_meV_per_atom": 0, "magnetic_order_without_4f_moments": "antiferromagnetic"}, "notes_on_the_results": {"notes": ["The second strongest line, at 405 cm⁻¹, is 93% as strong as the strongest, so a small error could make them change places.", "The Born charges, as means over directions and each element's atoms, are 3.95 for Er, 3.64 for V and −2.53 for O. A line's dipole needn't follow from the mean Born charges, since their principal values run from 2.80 to 4.19 for V and from −3.49 to −1.85 for O."]}, "run_times": {"this_property": ["Our DFT code, r²SCAN+U finite-difference Γ-point phonons with their ground state (20 atoms, 96 k-points, spin-polarised): 2.6 min on one H100 GPU.", "Our DFT code, r²SCAN+U single point with Berry-phase polarisation, 2 runs (20 atoms, 245 k-points, spin-polarised): 29 s to 1.7 min each on 16 vCPUs.", "Our DFT code, r²SCAN+U single point with Berry-phase polarisation, 15 runs (20 atoms, 245 k-points, spin-polarised): 3.1 to 23 min each on 4 vCPUs, summing to 89 min.", "Our DFT code, r²SCAN+U single point with Berry-phase polarisation (20 atoms, 245 k-points, spin-polarised): 6 s on one H100 GPU.", "Our DFT code, HSE06 single point (20 atoms, 36 k-points, spin-polarised): 6.4 min on 16 vCPUs (AMD EPYC).", "Our DFT code, HSE06 DFPT permittivity and Born charges with their ground state (20 atoms, 36 k-points, spin-polarised): 17 min on 32 vCPUs (Intel Xeon).", "Together these used 17 vCPU-hours and 2.7 min of an H100."]}}